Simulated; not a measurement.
{"formula": "Ba7H12F2", "space_group": "P-6", "property": "relaxed structure and formation energy", "method": {"name": "r²SCAN", "program": "dft", "known_error": "On compounds other than oxides and halides in our tests, it missed measured formation enthalpies by 0.06 eV per atom and volumes by 1.6% on average. Its competing phases and elements may have used any of our builds. Put on one zero, their energies agreed within 0.13 meV per atom in nine of ten, but about one magnetic run in fifty ended in another state."}, "notes": ["A learned potential took the relaxation's first steps, and DFT finished it. No distortion of lower symmetry was looked for, except any that an order of spins or orbitals brings, so the crystal may be unstable against one.", "The hull is built from a list of measured and predicted phases of these elements, in the same method. Most of those were relaxed by a learned potential and then loosely by DFT, which in a few left the potential's cell as it was.", "The formation energy leaves out zero-point energy, which matters with so much hydrogen.", "A label such as Ba1 counts that element's sites, in the structure's order.", "The formation energy is relative to bcc Ba, H₂ molecules and F₂ molecules.", "Our list of phases has no other structure of this formula, so none was compared.", "The gap in r²SCAN is typically 20 to 30% too narrow, by our tests."], "values": {"formation_energy_eV_per_atom": -1.089, "energy_above_hull_meV_per_atom": 55, "cohesive_energy_eV_per_atom": 3.19, "band_gap_eV": 3.77, "gap_is_direct": false, "least_direct_gap_eV": 3.82, "density_g_per_cm3": 4.39, "volume_Å3_per_atom": 18.21, "magnetic_order": "none", "dimensions_of_bonding": 3, "is_polar": false, "nearest_neighbours_Å": {"Ba–H": 2.57, "Ba–F": 3.09}, "neighbours": {"Ba1": "9 H (3 at 2.57 and 6 at 2.86 Å) [BaH₉ tricapped trigonal prism]", "Ba2": "7 H at 2.59 to 2.90 Å and 2 F at 3.09 Å (F–Ba–F 81°)", "Ba3": "7 H at 2.60 to 2.84 Å and 2 F at 3.09 Å (F–Ba–F 81°)", "H1 and H3": "4 Ba at 2.57 to 2.63 Å", "H2": "4 Ba (1 at 2.59, 1 at 2.63 and 2 at 2.67 Å)", "H4": "5 Ba (1 at 2.84, 2 at 2.86 and 2 at 2.90 Å)", "F1 and F2": "6 Ba at 3.09 Å"}, "shortest_distances_of_other_pairs_Å": {"Ba–Ba": 3.97}, "lowest_mixture_of_other_formulas": [{"formula": "BaH2", "space_group": "Pnma", "share_of_atoms": 0.857, "formation_energy_eV_per_atom": -0.637, "structure_is_from": "the Materials Project"}, {"formula": "BaF2", "space_group": "Fm-3m", "share_of_atoms": 0.143, "formation_energy_eV_per_atom": -4.183, "structure_is_from": "the Materials Project"}], "energy_above_that_mixture_meV_per_atom": 55}, "structure": {"cell": {"a": 10.507, "c": 3.999}, "sites": [["Ba", "1a", 0, 0, 0], ["Ba", "3j", 0.4261, 0.1313, 0], ["Ba", "3k", 0.1396, 0.7181, 0.5], ["H", "3j", 0.1096, 0.2807, 0], ["H", "3j", 0.4241, 0.3769, 0], ["H", "3k", 0.039, 0.4352, 0.5], ["H", "3k", 0.224, 0.1266, 0.5], ["F", "1c", "1/3", "2/3", 0], ["F", "1f", "2/3", "1/3", 0.5]], "relaxed_in": "r²SCAN", "before_relaxation": {"source": "a calculated one from the Alexandria database", "space_group": "P-6", "cell": {"a": 10.569, "c": 4.042}, "sites": [["Ba", "1a", 0, 0, 0], ["Ba", "3j", 0.4245, 0.1284, 0], ["Ba", "3k", 0.1366, 0.7177, 0.5], ["H", "3j", 0.1112, 0.2798, 0], ["H", "3j", 0.424, 0.3749, 0], ["H", "3k", 0.0409, 0.4353, 0.5], ["H", "3k", 0.2231, 0.1239, 0.5], ["F", "1c", "1/3", "2/3", 0], ["F", "1f", "2/3", "1/3", 0.5]]}}, "notes_on_the_results": {"notes": ["Through its 9 H, Ba1 shares faces with 5 Ba, edges with 6 Ba, and corners with 6 Ba. Through its 7 H and 2 F, Ba2 shares faces with 5 Ba, edges with 6 Ba, and corners with 6 Ba. Through its 7 H and 2 F, Ba3 shares faces with 4 Ba, edges with 8 Ba, and corners with 4 Ba.", "The relaxed crystal is itself among the listed phases, one from Alexandria.", "No moments survive from a start with parallel spins.", "The band gap is indirect, from K to a point near k = (0.5, 0, 0.36). The least direct gap lies at M. Here k is in the reciprocal axes of the conventional cell."]}, "run_times": {"relaxation_and_ground_state": ["The learned potential PET-MAD, first guess at the structure, which DFT may not use (21 atoms): 12 s on 4 vCPUs (AMD EPYC).", "r²SCAN single point, 2 runs (21 atoms): 28 s (160 k-points) and 33 s (54 k-points, spin-polarised) on 4 vCPUs (Intel Xeon Platinum 8488C).", "r²SCAN relaxation (21 atoms, 54 k-points, 4 steps): 22 s on 4 vCPUs (AMD EPYC).", "r²SCAN single point with band energies (21 atoms, 54 k-points, bands at 45 k-points): 50 s on 4 vCPUs (Intel Xeon Platinum 8488C).", "r²SCAN single point with band energies (21 atoms, 54 k-points, bands at 39 k-points): 3 s on one H100 GPU.", "Together these used 9.7 vCPU-minutes and 3 s of an H100."]}}